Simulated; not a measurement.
{"title": "Selective deposition: binding and first reactions of SiMe(NMe₂)₃ [tris(dimethylamino)(methyl)silane] on amorphous HfO₂ with 6.7 OH per nm²", "notation": "A star marks what is bound to the surface. Me is methyl and NMe₂ is dimethylamido.", "series": [{"series": "Selective deposition: SiMe(NMe₂)₃ [tris(dimethylamino)(methyl)silane] on each surface", "what_changes": "the surface"}, {"series": "Selective deposition: each inhibitor on amorphous HfO₂ with 6.7 OH per nm²", "what_changes": "the inhibitor"}], "method": {"slab": "The slab was cut from a glass that the learned potential PET-MAD-S 1.6 quenched from the melt, and that r²SCAN+rVV10 relaxed to zero stress. Its lower part is held, and carries three split water molecules. That potential placed the water, and annealed the slab, and r²SCAN+rVV10 then chose among several forms. For this record DFT relaxed all but the 49 held atoms of the slab's 105 (Hf₂₈H₁₄O₆₃), in a periodic cell of 11.05 by 10.82 Å at 92° (1.19 nm²) that is 35 Å high.", "dft": "Plane-wave PAW DFT, with a cutoff of 540 eV (around which the plane waves fade out), the Γ point alone, Gaussian smearing of 0.01 eV and a dipole correction. Each gas is one molecule in a box, at the same cutoff. Structures were converged on r²SCAN+rVV10's own forces, to 0.03 eV/Å unless a doubt says otherwise, by our optimiser, in which a learned potential only chooses the next point. Each energy is then a single point with a search for lower electronic states, magnetic ones included. The values in HSE06-D3(BJ), optB88-vdW, rev-vdW-DF2 and ωB97M-V are such single points on r²SCAN+rVV10's structures, and not those methods' own minima or saddles.", "search_for_poses": "Poses of the whole molecule were proposed by the learned potential PET-MAD-S 1.6.0 and another learned potential, from 240 starts and by brief heating. DFT relaxed 7 of the lowest. The bound state is the lowest that stayed whole, of those and of the reactions' own starts, and a lower one may exist.", "search_for_reactions": "The sorts of reaction were chosen by rule, from the molecule's groups and the face's sites. Each was searched with the potential PET-MAD (PET-MAD-S 1.6, learned from r²SCAN without spin), with D3(BJ) added, from many docked starts at a few sites of each kind and from the lowest poses, by climbing from half-made bonds and by driving them. A second search with a learned potential proposed further paths. DFT followed the likeliest paths of the likeliest sorts, going by their tops and by how firmly their products are held. A product is its own path's, and a lower one may lie at another site. A saddle has a negative curvature in DFT, and was followed down on both sides. No barrier was searched for between the gas, the bound state and a path's own start. A lower path, or another reaction altogether, may exist.", "warnings": "The optimiser's points go through the program's interface for dynamics, which can warn of a trajectory's energy whenever the search jumps to an unrelated structure. A real change of electronic state at a given structure shows against its single point, and is then listed as a doubt.", "states": "All of these are r²SCAN+rVV10's, unless a key names another method. An atom's number is its place in the cell, and a bonded neighbour is any atom within about 1.3 times the sum of the covalent radii, which at a saddle can be a mere contact. Energies count from the surface before the step, with any arriving gas far away. An imaginary wavenumber is from DFT's curvature along a direction that the optimiser's model gave, so its size is a lower limit. A slab's gap and edges are those of the whole thin slab at its k-points, surface states and underside included, so they aren't the material's own. Where a molecule has no bound empty level, its LUMO is a state of its box. The dipole is the whole cell's, and is positive where its positive end is on top. Lists of vibrations hold the other atoms still, and so can give a smaller imaginary one. Positions are those of the molecule and the atoms that hold it, with the vacuum along +z."}, "known_errors": ["This method's transition states missed our check against measurements: r²SCAN+rVV10 put 18 of 19, mostly of small molecules on silicon and metals, lower against the gas than experiments do, and was off by 0.38 eV on average (76% of their mean size, or 3.7 decades in a rate at 250 °C), and rev-vdW-DF2 by 0.30 eV (59%). A second check judged r²SCAN+rVV10's mean errors by pass marks that we fixed beforehand. Its measurements are mostly of small molecules, and its desorptions mostly of weakly bound ones, near 200 K. The 55 free-energy barriers to desorption from metals were 22% off, mostly too high, which passes, but is no better than guessing one value for all (rev-vdW-DF2 was 30% off, mostly too low, and misses). Without Au and Ag r²SCAN+rVV10's error is 32%, which would miss. The 31 on bare oxides and graphite were 18% off, which passes (rev-vdW-DF2 was 29% off, and misses). The 20 prefactors of desorption were 1.5 decades off, mostly too high, which only just passes, but is no better than guessing one value for all. The 16 free-energy barriers to a first reaction on metals were 26% off, mostly too low, which misses (rev-vdW-DF2 was 26% off, mostly too low, and misses). The 14 free-energy barriers to a layer's decomposition on metals were 51% off, mostly too high, which misses, and is no better than guessing one value for all (rev-vdW-DF2 was 50% off, and misses). The worst was four times too high, in a perfect layer that left its fragments no free site, and 3 more layers gave no value. The 10 chances that a precursor reacts at a collision were 4.2 decades off, too high in 8, which misses, and is no better than guessing one value for all (rev-vdW-DF2 was 4.0 decades off, too high in 8, and misses). About half of those references are our estimates from the dose that saturates a face, whereas the calculation is for its best site. The 12 chances that H₂ or CH₄ reacts at a collision with a metal were 1.6 decades off, too high in 12, which passes (rev-vdW-DF2 was 1.0 decades off, too high in 10, and passes). The 43 full layers' densities were 27% off, which misses. On metals the outcome was right for 42 of 43 molecules that react on heating, and 18 of 27 that leave whole, which misses. Another 5 of its slowest cases hadn't ended. No rate was checked for a precursor of Mo, Ru or Hf, on a native oxide, or for any precursor on a layer.", "In r²SCAN+rVV10, 39 bound states moved by 0.02 eV on average (1% of the binding), and by 0.2 eV at most. The tops of 34 fastest reactions moved by 0.11 eV (11% of the barrier): four were lower by 0.1 to 0.5 eV, and three were higher, the worst by 0.8 and 1.2 eV. Once a slower reaction's top fell by 0.5 eV, which made it the fastest. Both searches share their potentials and their rules for sites, so they can miss the same path.", "Outside the rates, energies are electronic ones, extrapolated to no smearing, with no zero-point, thermal or entropy terms and no spin–orbit coupling. They hold for this slab and coverage, and the slab's size wasn't varied for this case.", "The face is one ideal slab, without steps, defects or impurities other than any that its description names, and it carries one such molecule in each cell.", "These are calculated steps on ideal slabs, and no forecast of whether or where a film grows, even where the methods agree. A rule that we built on such steps called 22 of 50 published cases of selective deposition rightly (44%), where always saying “no selectivity” gets 25."], "doubts": ["This is one patch of 1.2 nm² of one glass, whose sites differ from each other and from other patches'."], "binding": {"value": {"quantity": "adsorption energy, which is negative where it binds. With its sign turned it's the barrier to desorption, if none lies in the way of adsorption", "eV": {"r²SCAN+rVV10": -1.25, "HSE06-D3(BJ)": -1.34, "optB88-vdW": -1.35, "rev-vdW-DF2": -1.04, "ωB97M-V": -1.24}, "agreement": "The slab's 5 methods with dispersion agree on the sign, and span 0.31 eV, or 25% of r²SCAN+rVV10's value."}, "relaxed_poses_above_the_lowest_in_r²SCAN+rVV10_eV": "0.00, 0.03, 0.10, 0.10, 0.10, 0.14, 0.24. These are the relaxations' own energies, before any search for a lower magnetic state.", "held_by": "2 hydrogen bonds between its N and the face's H", "shortest_distances_Å": {"its N to the face's H": 1.74}, "states": {"the surface alone": {"bonded_neighbours_Å": {"Hf73": "O59 1.95, O63 2.05, O76 2.08, O77 2.09, O66 2.20, O67 2.23", "H99": "O72 0.96"}, "bader_charges_e": {"Hf73": 2.67, "H99": 0.59}, "gap_eV": {"r²SCAN+rVV10": 4.29, "HSE06-D3(BJ)": 5.31}, "band_edges_from_the_vacuum_eV": {"r²SCAN+rVV10": {"highest_filled": -5.69, "lowest_empty": -1.4}, "HSE06-D3(BJ)": {"highest_filled": -6.39, "lowest_empty": -1.07}}, "dipole_e_Å": 0.45}, "the free molecule": {"bonded_neighbours_Å": {"Si106": "N121 1.72, N130 1.72, N112 1.72, C107 1.87", "H127": "C122 1.10", "N130": "C131 1.45, C129 1.45, Si106 1.72"}, "bader_charges_e": {"Si106": 3.15, "H127": -0.02, "N130": -1.53}, "homo_lumo_gap_eV": {"r²SCAN+rVV10": 4.65, "HSE06-D3(BJ)": 5.03}}, "the bound molecule": {"bonded_neighbours_Å": {"Hf73": "O59 1.95, O63 2.06, O76 2.08, O77 2.09, O66 2.20, O67 2.23", "H99": "O72 1.00", "Si106": "N121 1.71, N112 1.74, N130 1.76, C107 1.87", "H127": "C122 1.10", "N130": "C129 1.47, C131 1.47, Si106 1.76"}, "bader_charges_e": {"Hf73": 2.67, "H99": 0.62, "Si106": 3.14, "H127": -0.03, "N130": -1.49, "sum over the atoms from the gas": 0.08}, "gap_eV": {"r²SCAN+rVV10": 4.16, "HSE06-D3(BJ)": 4.98}, "dipole_e_Å": 0.83}}, "vibrations": {"method": "r²SCAN+rVV10, harmonic, with imaginary wavenumbers written as negative", "moving_atoms": "C7H23N3Si", "zero_point_energy_less_the_reactants_eV": 0.1, "wavenumbers_per_cm": [3419, 3122, 3118, 3115, 3104, 3100, 3095, 3095, 3089, 3040, 3035, 3024, 3023, 3019, 3005, 2970, 2967, 2954, 2947, 2943, 2936, 2913, 2895, 1517, 1513, 1513, 1499, 1495, 1490, 1489, 1488, 1478, 1478, 1471, 1470, 1461, 1458, 1456, 1449, 1447, 1434, 1430, 1428, 1320, 1289, 1278, 1269, 1191, 1177, 1171, 1169, 1161, 1152, 1129, 1125, 1116, 1086, 1081, 1075, 1070, 1015, 983, 967, 926, 830, 800, 789, 759, 746, 683, 668, 577, 431, 420, 412, 358, 341, 320, 311, 297, 279, 259, 244, 228, 226, 219, 211, 201, 171, 160, 153, 147, 143, 125, 101, 90, 69, 67, 60, 40, 32, 30]}, "positions_Å": "O59 7.00 -0.35 13.48; O63 8.86 1.73 14.26; O66 6.56 1.88 15.06; O67 8.25 -2.04 14.83; O72 5.07 2.84 17.53; Hf73 7.91 0.14 15.14; O76 9.93 -0.29 15.40; O77 6.52 -0.11 16.68; H99 5.65 2.82 18.35; Si106 7.94 3.41 20.07; C107 8.61 3.17 21.80; H108 7.83 3.36 22.54; H109 9.43 3.85 22.03; H110 8.96 2.15 21.94; C111 7.26 5.97 20.88; N112 7.62 5.09 19.77; C113 8.48 5.79 18.81; H114 8.15 6.37 21.39; H115 6.67 6.82 20.52; H116 6.66 5.44 21.63; H117 9.46 6.05 19.24; H118 8.00 6.72 18.49; H119 8.64 5.17 17.93; C120 10.48 2.91 19.10; N121 9.04 2.76 18.93; C122 8.70 2.49 17.55; H123 11.01 2.03 18.72; H124 10.85 3.78 18.54; H125 10.74 3.04 20.15; H126 9.12 3.24 16.86; H127 9.12 1.51 17.25; H128 7.62 2.48 17.40; C129 6.52 1.08 19.95; N130 6.43 2.54 19.88; C131 5.29 3.02 20.66; H132 5.60 0.63 19.53; H133 6.62 0.72 20.98; H134 7.36 0.72 19.36; H135 4.37 2.54 20.30; H136 5.39 2.79 21.73; H137 5.16 4.10 20.53"}, "reactions": [{"sort": "exchange of its NMe₂ with the face's O–H", "equation": "O–H* + SiMe(NMe₂)₃ → O–SiMe(NMe₂)₂* + HNMe₂", "reacting_bonds": {"where_the_path's_search_began": "at an OH bonded to two Hf, with that group's own hydrogen", "bonds_to_form": ["H98–N130", "Si106–O97"], "bonds_to_break": ["O97–H98"], "bonds_free_to_break_or_stay": ["Si106–N130"]}, "outcome": "Two saddles were found on the path. The product has a lower form, which a learned potential found and DFT relaxed, and the way to it wasn't calculated.", "values": [{"quantity": "barrier, from the bound molecule to the highest saddle", "eV": {"r²SCAN+rVV10": 1.09, "HSE06-D3(BJ)": 1.13, "optB88-vdW": 1.09, "rev-vdW-DF2": 1.08, "ωB97M-V": 1.03}, "agreement": "The slab's 5 methods with dispersion span 0.10 eV, or 9% of r²SCAN+rVV10's value."}, {"quantity": "energy of the highest saddle, from the reactants apart", "eV": {"r²SCAN+rVV10": -0.16, "HSE06-D3(BJ)": -0.21, "optB88-vdW": -0.26, "rev-vdW-DF2": 0.04, "ωB97M-V": -0.21}, "agreement": "The slab's 5 methods with dispersion disagree on the sign, and span 0.30 eV, or 188% of r²SCAN+rVV10's value."}, {"quantity": "reaction energy with all the products on the surface, from the reactants apart", "eV": {"r²SCAN+rVV10": -1.63, "HSE06-D3(BJ)": -1.85, "optB88-vdW": -1.77, "rev-vdW-DF2": -1.41, "ωB97M-V": -1.65}, "agreement": "The slab's 5 methods with dispersion agree on the sign, and span 0.44 eV, or 27% of r²SCAN+rVV10's value."}, {"quantity": "reaction energy with the by-product in the gas, from the reactants apart", "eV": {"r²SCAN+rVV10": -1.08, "HSE06-D3(BJ)": -1.23, "optB88-vdW": -1.12, "rev-vdW-DF2": -0.91, "ωB97M-V": -1.08}, "agreement": "The slab's 5 methods with dispersion agree on the sign, and span 0.32 eV, or 30% of r²SCAN+rVV10's value."}, {"quantity": "the same, with the product in its settled form", "eV": {"r²SCAN+rVV10": -1.21, "HSE06-D3(BJ)": -1.37, "optB88-vdW": -1.25, "rev-vdW-DF2": -1.03, "ωB97M-V": -1.24}, "agreement": "The slab's 5 methods with dispersion agree on the sign, and span 0.34 eV, or 28% of r²SCAN+rVV10's value."}, {"quantity": "desorption energy of the by-product, which includes the surface's relaxation afterwards, with no barrier searched for", "eV": {"r²SCAN+rVV10": 0.55, "HSE06-D3(BJ)": 0.61, "optB88-vdW": 0.65, "rev-vdW-DF2": 0.5, "ωB97M-V": 0.57}, "agreement": "The slab's 5 methods with dispersion agree on the sign, and span 0.15 eV, or 27% of r²SCAN+rVV10's value."}], "notes": ["Where two minima follow each other on the path, the saddle between them wasn't located. They can differ in conformation or in bonding."], "states": [{"state": "the path's start", "is": "a minimum", "energy_eV": -1.15, "lengths_Å": {"H98–N130": 1.78, "Si106–O97": 3.99, "O97–H98": 1.0, "Si106–N130": 1.77}, "bonded_neighbours_Å": {"O97": "H98 1.00, Hf55 2.14, Hf79 2.15", "H98": "O97 1.00", "Si106": "N121 1.71, N112 1.72, N130 1.77, C107 1.86", "N130": "C131 1.47, C129 1.47, Si106 1.77"}, "bader_charges_e": {"O97": -1.35, "H98": 0.62, "Si106": 3.14, "N130": -1.47, "sum over the atoms from the gas": 0.05}, "gap_eV": {"r²SCAN+rVV10": 3.98, "HSE06-D3(BJ)": 4.88}, "dipole_e_Å": 0.71, "other_bonds_since_the_reactants": "O51–Hf55 parted"}, {"state": "saddle 1", "is": "a saddle", "energy_eV": -0.98, "lengths_Å": {"H98–N130": 1.2, "Si106–O97": 3.84, "O97–H98": 1.33, "Si106–N130": 1.84}, "angles_deg": {"O97–H98–N130": 171, "Si106–N130–H98": 118, "H98–O97–Si106": 19, "N130–Si106–O97": 34}, "imaginary_wavenumber_per_cm": 360, "bonded_neighbours_Å": {"O97": "Hf55 2.07, Hf79 2.09", "H98": "N130 1.20", "Si106": "N121 1.70, N112 1.71, N130 1.84, C107 1.85", "N130": "H98 1.20, C131 1.48, C129 1.49, Si106 1.84"}, "bader_charges_e": {"O97": -1.33, "H98": 0.56, "Si106": 3.13, "N130": -1.41}, "gap_eV": {"r²SCAN+rVV10": 4.22, "HSE06-D3(BJ)": 4.85}, "dipole_e_Å": 1.1, "other_bonds_since_the_reactants": "Hf24–O51 formed, and O51–Hf55 parted"}, {"state": "intermediate 1", "is": "a minimum", "energy_eV": -0.99, "lengths_Å": {"H98–N130": 1.11, "Si106–O97": 3.92, "O97–H98": 1.49, "Si106–N130": 1.86}, "other_bonds_since_the_reactants": "Hf24–O51 formed, and O51–Hf55 parted"}, {"state": "intermediate 2", "is": "a minimum", "energy_eV": -0.95, "lengths_Å": {"H98–N130": 1.06, "Si106–O97": 3.92, "O97–H98": 1.76, "Si106–N130": 1.87}, "other_bonds_since_the_reactants": "Hf24–O51 formed, and O51–Hf55 parted"}, {"state": "saddle 2", "is": "a saddle", "energy_eV": -0.16, "lengths_Å": {"H98–N130": 1.02, "Si106–O97": 2.1, "O97–H98": 2.12, "Si106–N130": 1.95}, "angles_deg": {"O97–H98–N130": 102, "Si106–N130–H98": 105, "H98–O97–Si106": 70, "N130–Si106–O97": 78}, "imaginary_wavenumber_per_cm": 67, "bonded_neighbours_Å": {"O97": "Si106 2.10, Hf55 2.12, Hf79 2.15", "H98": "N130 1.02", "Si106": "N121 1.76, N112 1.80, N130 1.95, C107 1.86, O97 2.10", "N130": "H98 1.02, C131 1.48, C129 1.48, Si106 1.95"}, "bader_charges_e": {"O97": -1.42, "H98": 0.46, "Si106": 3.1, "N130": -1.28}, "gap_eV": {"r²SCAN+rVV10": 3.42, "HSE06-D3(BJ)": 4.28}, "dipole_e_Å": 0.73}, {"state": "the path's end", "is": "a minimum", "energy_eV": -1.63, "lengths_Å": {"H98–N130": 1.02, "Si106–O97": 1.66, "O97–H98": 5.03, "Si106–N130": 4.46}, "bonded_neighbours_Å": {"O97": "Si106 1.66, Hf55 2.19, Hf79 2.20", "H98": "N130 1.02", "Si106": "O97 1.66, N112 1.71, N121 1.76, C107 1.85", "N130": "H98 1.02, C131 1.45, C129 1.45"}, "bader_charges_e": {"O97": -1.56, "H98": 0.39, "Si106": 3.17, "N130": -1.06}, "gap_eV": {"r²SCAN+rVV10": 3.79, "HSE06-D3(BJ)": 4.75}, "dipole_e_Å": 0.63, "other_bonds_since_the_reactants": "Hf24–O51 formed, and O51–Hf55 parted"}, {"state": "the surface after the step", "is": "a minimum", "lengths_Å": {"Si106–O97": 1.66}, "bonded_neighbours_Å": {"O97": "Si106 1.66, Hf79 2.21, Hf55 2.21", "Si106": "O97 1.66, N112 1.72, N121 1.76, C107 1.86"}, "bader_charges_e": {"O97": -1.56, "Si106": 3.17}, "gap_eV": {"r²SCAN+rVV10": 3.86, "HSE06-D3(BJ)": 4.73}, "band_edges_from_the_vacuum_eV": {"r²SCAN+rVV10": {"highest_filled": -4.93, "lowest_empty": -1.07}, "HSE06-D3(BJ)": {"highest_filled": -5.6, "lowest_empty": -0.88}}, "dipole_e_Å": 0.68, "other_bonds_since_the_reactants": "O51–Hf55 parted"}, {"state": "the leaving gas", "is": "a molecule of C₂H₇N", "lengths_Å": {"H98–N130": 1.01}, "bonded_neighbours_Å": {"H98": "N130 1.01", "N130": "H98 1.01, C131 1.45, C129 1.45"}, "bader_charges_e": {"H98": 0.34, "N130": -1.03}, "homo_lumo_gap_eV": {"r²SCAN+rVV10": 5.15, "HSE06-D3(BJ)": 5.61}}, {"state": "the settled product", "bonded_neighbours_Å": {"O97": "Si106 1.66, Hf55 2.19, Hf79 2.20", "Si106": "O97 1.66, N112 1.71, N121 1.73, C107 1.87"}, "bader_charges_e": {"O97": -1.56, "Si106": 3.17}, "gap_eV": {"r²SCAN+rVV10": 3.99, "HSE06-D3(BJ)": 4.91}, "dipole_e_Å": 0.65}], "vibrations_at_its_top": {"method": "r²SCAN+rVV10, harmonic, with imaginary wavenumbers written as negative", "moving_atoms": "C7H23N3O4Si", "zero_point_energy_less_the_reactants_eV": 0.15, "wavenumbers_per_cm": [3845, 3379, 3165, 3152, 3146, 3128, 3114, 3111, 3102, 3099, 3097, 3089, 3042, 3034, 3018, 2999, 2971, 2960, 2933, 2923, 2922, 2908, 2894, 1528, 1523, 1512, 1509, 1502, 1498, 1493, 1484, 1482, 1478, 1469, 1465, 1460, 1459, 1459, 1452, 1447, 1435, 1430, 1424, 1415, 1298, 1291, 1288, 1279, 1243, 1194, 1179, 1162, 1155, 1125, 1122, 1117, 1098, 1083, 1079, 1048, 1026, 992, 976, 914, 820, 783, 759, 721, 627, 618, 575, 546, 534, 517, 499, 495, 478, 471, 454, 427, 420, 411, 393, 380, 377, 365, 350, 336, 325, 312, 306, 290, 288, 281, 266, 264, 249, 234, 223, 207, 200, 185, 180, 169, 158, 141, 129, 117, 102, 63, 54, 45, 39, -52]}, "positions_Å": {"saddle 2": "Hf55 4.14 4.77 16.85; Hf79 1.88 3.34 15.17; O97 2.52 3.45 17.22; H98 1.39 5.15 17.84; Si106 1.13 2.88 18.68; C107 -0.08 2.21 17.44; H108 -0.65 2.96 16.87; H109 -0.81 1.56 17.93; H110 0.45 1.57 16.73; C111 -1.31 2.71 20.24; N112 0.13 2.76 20.17; C113 0.68 2.69 21.50; H114 -1.67 1.73 20.62; H115 -1.72 3.47 20.92; H116 -1.78 2.86 19.26; H117 0.36 1.79 22.04; H118 0.37 3.55 22.12; H119 1.77 2.68 21.47; C120 1.83 0.44 19.72; N121 2.33 1.68 19.14; C122 3.67 1.96 19.62; H123 2.50 -0.38 19.43; H124 1.80 0.46 20.82; H125 0.83 0.21 19.35; H126 3.72 1.93 20.72; H127 4.39 1.21 19.25; H128 4.02 2.93 19.28; C129 -0.37 5.37 18.80; N130 1.01 4.83 18.73; C131 1.82 5.40 19.83; H132 -0.34 6.44 18.59; H133 -0.78 5.19 19.79; H134 -0.99 4.89 18.05; H135 1.74 6.49 19.81; H136 1.42 5.04 20.78; H137 2.86 5.13 19.71", "the surface after the step": "Hf55 4.17 4.85 16.89; Hf79 1.87 3.34 15.10; O97 2.55 3.36 17.20; Si106 1.53 2.82 18.38; C107 -0.26 3.06 17.90; H108 -0.50 4.12 17.87; H109 -0.92 2.55 18.59; H110 -0.47 2.65 16.91; C111 0.83 4.05 20.78; N112 1.86 3.71 19.81; C113 3.19 3.86 20.37; H114 0.87 3.40 21.67; H115 0.96 5.08 21.13; H116 -0.16 3.96 20.35; H117 3.32 3.26 21.28; H118 3.39 4.91 20.61; H119 3.95 3.54 19.65; C120 0.65 0.17 18.46; N121 1.78 1.09 18.59; C122 2.68 0.68 19.66; H123 1.02 -0.85 18.32; H124 0.00 0.18 19.34; H125 0.06 0.41 17.58; H126 2.22 0.78 20.66; H127 2.96 -0.37 19.52; H128 3.60 1.26 19.65"}}, {"sort": "scission of its Si–NMe₂ bond", "equation": "SiMe(NMe₂)₃ → SiMe(NMe₂)₂* + NMe₂*", "reacting_bonds": {"where_the_path's_search_began": "with the molecule's Si brought to an OH bonded to two Hf, and its N to a Hf atom bonded to six O, across the bond between those", "bonds_to_form": ["Si106–O77", "N112–Hf73"], "bonds_to_break": ["Si106–N112"], "bonds_free_to_break_or_stay": ["O77–Hf73"]}, "outcome": "One saddle was found on the path.", "values": [{"quantity": "barrier, from the bound molecule to the highest saddle", "eV": {"r²SCAN+rVV10": 1.51, "HSE06-D3(BJ)": 1.57, "optB88-vdW": 1.56, "rev-vdW-DF2": 1.57, "ωB97M-V": 1.51}, "agreement": "The slab's 5 methods with dispersion span 0.06 eV, or 4% of r²SCAN+rVV10's value."}, {"quantity": "energy of the highest saddle, from the reactants apart", "eV": {"r²SCAN+rVV10": 0.26, "HSE06-D3(BJ)": 0.23, "optB88-vdW": 0.21, "rev-vdW-DF2": 0.53, "ωB97M-V": 0.27}, "agreement": "The slab's 5 methods with dispersion agree on the sign, and span 0.32 eV, or 123% of r²SCAN+rVV10's value."}, {"quantity": "reaction energy with all the products on the surface, from the reactants apart", "eV": {"r²SCAN+rVV10": -1.02, "HSE06-D3(BJ)": -1.11, "optB88-vdW": -1.0, "rev-vdW-DF2": -0.65, "ωB97M-V": -0.99}, "agreement": "The slab's 5 methods with dispersion agree on the sign, and span 0.46 eV, or 45% of r²SCAN+rVV10's value."}], "states": [{"state": "the saddle", "is": "a saddle", "energy_eV": 0.26, "lengths_Å": {"Si106–O77": 1.77, "N112–Hf73": 2.33, "Si106–N112": 2.37, "O77–Hf73": 2.21}, "angles_deg": {"N112–Si106–O77": 75, "Hf73–O77–Si106": 120, "Si106–N112–Hf73": 95, "O77–Hf73–N112": 69}, "imaginary_wavenumber_per_cm": 89, "bonded_neighbours_Å": {"Hf73": "O76 2.04, O63 2.06, O59 2.07, O77 2.21, O66 2.22, O67 2.30, N112 2.33", "O77": "H105 1.03, Si106 1.77, Hf73 2.21", "Si106": "N130 1.74, N121 1.78, N112 2.37, O77 1.77, C107 1.92", "N112": "C113 1.47, C111 1.47, Hf73 2.33, Si106 2.37"}, "bader_charges_e": {"Hf73": 2.69, "O77": -1.49, "Si106": 3.11, "N112": -1.25, "sum over the atoms from the gas": 0.14}, "gap_eV": {"r²SCAN+rVV10": 3.31, "HSE06-D3(BJ)": 4.31}, "dipole_e_Å": 0.53, "other_bonds_since_the_reactants": "Hf74–O77 parted"}, {"state": "the path's end", "is": "a minimum", "energy_eV": -1.02, "lengths_Å": {"Si106–O77": 1.64, "N112–Hf73": 2.18, "Si106–N112": 3.54, "O77–Hf73": 2.22}, "bonded_neighbours_Å": {"Hf73": "O76 2.05, O63 2.07, O59 2.14, O66 2.17, O77 2.22, O67 2.58, N112 2.18", "O77": "Si106 1.64, Hf73 2.22, Hf74 2.24", "Si106": "O77 1.64, N121 1.74, N130 1.77, C107 1.86", "N112": "C111 1.44, C113 1.45, Hf73 2.18"}, "bader_charges_e": {"Hf73": 2.69, "O77": -1.57, "Si106": 3.16, "N112": -1.22, "sum over the atoms from the gas": 0.23}, "gap_eV": {"r²SCAN+rVV10": 2.99, "HSE06-D3(BJ)": 3.58}, "dipole_e_Å": 0.91, "other_bonds_since_the_reactants": "O100–H105 formed, and O77–H105 parted"}], "notes_on_the_results": {"doubts": ["By the path's end, O77–H105 parted too. The energies include that."]}}], "rates": {"about": "Rates are by transition-state theory, from each named method's energies on r²SCAN+rVV10's structures, with a value for each temperature. The spread is the range of the methods' logarithms. rev-vdW-DF2 and optB88-vdW are close kin, so their agreement shows little. Gases are ideal, with their translation, rigid rotation, symmetry number and spin. Calculated vibrations are r²SCAN+rVV10's harmonic ones, of the whole molecule and of the surface's light atoms that it engages. A small imaginary one counts as real, and any under 50 cm⁻¹ is raised to that. Estimated vibrations come from a rule of ours, which turns a gas's rigid motions into soft vibrations and is fitted to calculated ones, so their prefactors are only typical ones. On 919 calculated states, most of them outside that fit, it misses the free energy's thermal part by 12% on average (about 13-fold in a rate at 280 °C), and by far more with bulky ligands, so it's shifted to match a like calculated state where there is one. Every site is taken to cover 0.2 nm², to match the calculated one, to ignore its neighbours and to trap each molecule that strikes it while it's empty. Desorption follows from that by detailed balance. “At once” marks a constant over kT/h, about 10¹³ s⁻¹, where this theory fails and no spread is given. A reaction's rate is how fast an unreacted site is converted for good, if that were its only reaction. A product can fall back until its by-product leaves, or until a further step uses it up, which is assumed to take a second. Only the time that a site spends unreacted is counted, so a rate can exceed that step's. The rate includes the wait for a molecule, so it can't exceed the collisions, and methods that all reach that limit may still differ on the barrier. Tunnelling, other conformers and a weakly bound molecule's free gliding are left out, so the spread isn't the whole error. These are single steps on an ideal face, and not rates of growth.", "celsius": [150, 250, 350, 450], "gas_pressure_Pa": 10, "log10_collisions_with_a_site_per_second": [4.3, 4.2, 4.2, 4.2], "the_whole_molecule": {"vibrations": "calculated", "entropy_of_adsorption_J_per_mol_K_at_250_C_and_1_bar": -225, "desorption": {"log10_prefactor_per_second_at_250_C": 19.8, "arrhenius_activation_energy_eV_at_250_C": {"r²SCAN+rVV10": 1.14, "rev-vdW-DF2": 0.93, "optB88-vdW": 1.24, "HSE06-D3(BJ)": 1.23, "ωB97M-V": 1.13}, "log10_rate_constant_per_second": {"r²SCAN+rVV10": [6.2, 8.8, 10.5, 11.8], "rev-vdW-DF2": [8.6, 10.8, 12.2, "at once"], "optB88-vdW": [5.0, 7.8, 9.7, 11.1], "HSE06-D3(BJ)": [5.1, 7.9, 9.8, 11.2], "ωB97M-V": [6.3, 8.9, 10.6, 11.8], "spread": [3.6, 3.0, 2.5, null]}}, "log10_share_of_sites_taken_if_it_did_not_react": {"r²SCAN+rVV10": [-1.9, -4.5, -6.3, -7.6], "rev-vdW-DF2": [-4.4, -6.5, -8.0, -9.1], "optB88-vdW": [-0.8, -3.6, -5.5, -6.9], "HSE06-D3(BJ)": [-0.9, -3.7, -5.6, -7.0], "ωB97M-V": [-2.0, -4.6, -6.4, -7.7], "spread": [3.6, 2.9, 2.5, 2.2]}}, "reactions": [{"equation": "O–H* + SiMe(NMe₂)₃ → O–SiMe(NMe₂)₂* + HNMe₂", "vibrations": "calculated", "over_its_transition_state_from_the_bound_molecule": {"log10_prefactor_per_second_at_250_C": 11.5, "arrhenius_activation_energy_eV_at_250_C": {"r²SCAN+rVV10": 1.15, "rev-vdW-DF2": 1.13, "optB88-vdW": 1.15, "HSE06-D3(BJ)": 1.18, "ωB97M-V": 1.08}, "log10_rate_constant_per_second": {"r²SCAN+rVV10": [-2.1, 0.5, 2.2, 3.5], "rev-vdW-DF2": [-2.0, 0.6, 2.3, 3.6], "optB88-vdW": [-2.2, 0.4, 2.2, 3.5], "HSE06-D3(BJ)": [-2.6, 0.1, 1.9, 3.3], "ωB97M-V": [-1.4, 1.1, 2.7, 3.9], "spread": [1.2, 1.0, 0.8, 0.6]}}, "log10_reverse_rate_constant_per_second": {"r²SCAN+rVV10": [-7.5, -4.1, -1.8, -0.1], "rev-vdW-DF2": [-7.2, -3.9, -1.6, 0.1], "optB88-vdW": [-8.1, -4.6, -2.2, -0.4], "HSE06-D3(BJ)": [-9.6, -5.7, -3.2, -1.3], "ωB97M-V": [-7.2, -3.9, -1.6, 0.1], "spread": [2.4, 1.8, 1.6, 1.4]}, "desorption_of_its_by_product": {"log10_prefactor_per_second_at_250_C": 15.9, "arrhenius_activation_energy_eV_at_250_C": {"r²SCAN+rVV10": 0.44, "rev-vdW-DF2": 0.39, "optB88-vdW": 0.54, "HSE06-D3(BJ)": 0.5, "ωB97M-V": 0.46}, "log10_rate_constant_per_second": {"r²SCAN+rVV10": [10.6, 11.7, 12.3, 12.8], "rev-vdW-DF2": [11.2, 12.2, 12.7, 13.1], "optB88-vdW": [9.4, 10.7, 11.5, 12.1], "HSE06-D3(BJ)": [9.9, 11.1, 11.8, 12.3], "ωB97M-V": [10.3, 11.4, 12.1, 12.6], "spread": [1.8, 1.5, 1.2, 1.0]}}, "log10_chance_that_a_colliding_molecule_reacts_before_it_leaves": {"r²SCAN+rVV10": [-8.3, -8.3, -8.3, -8.3], "rev-vdW-DF2": [-10.6, -10.2, -9.9, -9.6], "optB88-vdW": [-7.1, -7.4, -7.5, -7.6], "HSE06-D3(BJ)": [-7.7, -7.8, -7.9, -7.9], "ωB97M-V": [-7.7, -7.8, -7.9, -7.9], "spread": [3.5, 2.8, 2.4, 2.0]}, "log10_rate_per_site_per_second_if_it_were_the_only_reaction": {"r²SCAN+rVV10": [-4.0, -4.1, -4.1, -4.1], "rev-vdW-DF2": [-6.3, -5.9, -5.7, -5.5], "optB88-vdW": [-2.9, -3.1, -3.3, -3.4], "HSE06-D3(BJ)": [-3.5, -3.6, -3.7, -3.8], "ωB97M-V": [-3.4, -3.6, -3.7, -3.7], "spread": [3.4, 2.8, 2.4, 2.1]}}, {"equation": "SiMe(NMe₂)₃ → SiMe(NMe₂)₂* + NMe₂*", "note": "By r²SCAN+rVV10 at 350 °C its product mostly falls back, so its rate rests on the assumed further step, and would be higher if that is quicker.", "vibrations": "calculated and estimated", "over_its_transition_state_from_the_bound_molecule": {"log10_prefactor_per_second_at_250_C": 11.5, "log10_rate_constant_per_second": {"r²SCAN+rVV10": [-7.2, -3.6, -1.2, 0.6], "rev-vdW-DF2": [-7.9, -4.2, -1.6, 0.2], "optB88-vdW": [-7.8, -4.1, -1.6, 0.2], "HSE06-D3(BJ)": [-7.8, -4.1, -1.6, 0.2], "ωB97M-V": [-7.2, -3.6, -1.2, 0.6], "spread": [0.7, 0.6, 0.4, 0.4]}}, "log10_rate_per_site_per_second_if_it_were_the_only_reaction": {"r²SCAN+rVV10": [-9.1, -8.6, -9.8, -10.8], "rev-vdW-DF2": [-12.2, -12.0, -12.9, -13.5], "optB88-vdW": [-8.5, -8.7, -10.0, -11.0], "HSE06-D3(BJ)": [-8.7, -8.0, -9.1, -10.3], "ωB97M-V": [-9.1, -8.8, -10.1, -11.1], "spread": [3.7, 4.0, 3.8, 3.2]}}]}, "run_times": ["placing of the adsorbate's starts, by geometry alone: 4 s on 4 vCPUs (AMD EPYC).", "relaxations with a learned potential, and not DFT, 2 runs (137 atoms): 2 to 71 s each on one shared H100.", "anneals by molecular dynamics, and relaxations with a learned potential, and not DFT, 3 runs (127 to 137 atoms): 36 to 59 s each on one shared H100.", "search for poses with the learned potential PET-MAD-S 1.6.0 and D3 (137 atoms): 1,590 s on 16 vCPUs (Intel Xeon).", "r²SCAN+rVV10 relaxation, with the learned potential PET-MAD choosing the steps, 14 runs (105 to 137 atoms): 51 to 259 s each on 16 vCPUs (AMD EPYC, Intel Xeon).", "r²SCAN+rVV10 single point, with a search for lower electronic states, 17 runs (105 to 137 atoms): 91 to 427 s each on 16 vCPUs (AMD EPYC, Intel Xeon).", "r²SCAN+rVV10 relaxation of a molecule in the DFT code, with the learned potential PET-MAD choosing the steps (32 atoms): 29 s on 16 vCPUs (AMD EPYC).", "r²SCAN+rVV10 single point of a molecule in the DFT code, with a search for lower electronic states (32 atoms): 30 s on 16 vCPUs (AMD EPYC).", "search for the step's paths with the learned potential PET-MAD and D3(BJ), 2 runs (137 atoms): 3,807 to 5,806 s each on 16 vCPUs (AMD EPYC, Intel Xeon).", "first guesses at the step's saddles with the learned potential PET-MAD and D3(BJ), 2 runs (137 atoms): 792 to 924 s each on 16 vCPUs (AMD EPYC).", "searches for saddles and their ends with a learned potential, and not DFT, 6 runs (137 atoms): 40 to 553 s each on one shared H100.", "turning groups about their bonds, with no energies, 2 runs: 3 s each on 4 vCPUs (Intel Xeon).", "checks of the proposed structures with the learned potential PET-MAD and D3(BJ), 2 runs (137 atoms): 354 to 476 s each on 8 vCPUs (AMD EPYC).", "r²SCAN+rVV10 search for saddles and their ends in the DFT code, with the learned potential PET-MAD choosing the steps, 2 runs (137 atoms): 954 to 2,400 s each on 32 vCPUs (AMD EPYC, Intel Xeon).", "r²SCAN+rVV10 relaxation of a molecule in the DFT code, with the learned potential PET-MAD choosing the steps (10 atoms): 73 s on 8 vCPUs (Intel Xeon).", "r²SCAN+rVV10 single point of a molecule in the DFT code, with a search for lower electronic states (10 atoms): 55 s on 8 vCPUs (Intel Xeon).", "rev-vdW-DF2 single point, with a search for lower electronic states, 3 runs (105 to 137 atoms): 53 to 311 s each on 16 vCPUs (AMD EPYC, Intel Xeon).", "optB88-vdW single point, with a search for lower electronic states, 3 runs (105 to 137 atoms): 46 to 185 s each on 16 vCPUs (AMD EPYC, Intel Xeon).", "HSE06-D3(BJ) single point, with a search for lower electronic states, 2 runs (127 to 137 atoms): 638 to 912 s each on 16 vCPUs (AMD EPYC, Intel Xeon).", "ωB97M-V single point, with a search for lower electronic states, 2 runs (127 to 137 atoms): 2,056 to 2,104 s each on 16 vCPUs (AMD EPYC).", "rev-vdW-DF2 single point of a molecule in the DFT code, with a search for lower electronic states (32 atoms): 25 s on 16 vCPUs (AMD EPYC).", "optB88-vdW single point of a molecule in the DFT code, with a search for lower electronic states (32 atoms): 26 s on 16 vCPUs (AMD EPYC).", "HSE06-D3(BJ) single point of a molecule in the DFT code, with a search for lower electronic states (32 atoms): 47 s on 16 vCPUs (AMD EPYC).", "ωB97M-V single point of a molecule in the DFT code, with a search for lower electronic states (32 atoms): 134 s on 16 vCPUs (Intel Xeon).", "rev-vdW-DF2 single point of a molecule in the DFT code, with a search for lower electronic states (10 atoms): 49 s on 8 vCPUs (Intel Xeon).", "optB88-vdW single point of a molecule in the DFT code, with a search for lower electronic states (10 atoms): 49 s on 8 vCPUs (Intel Xeon).", "HSE06-D3(BJ) single point of a molecule in the DFT code, with a search for lower electronic states (10 atoms): 52 s on 8 vCPUs (Intel Xeon).", "ωB97M-V single point of a molecule in the DFT code, with a search for lower electronic states (10 atoms): 143 s on 8 vCPUs (Intel Xeon).", "HSE06-D3(BJ) single point, with a search for lower electronic states (105 atoms): 24 s on one H200.", "ωB97M-V single point, with a search for lower electronic states (105 atoms): 50 s on one H200.", "rev-vdW-DF2 single points on 5 structures in the DFT code, with a search for lower electronic states (137 atoms): 1,686 s on 16 vCPUs (Intel Xeon).", "optB88-vdW single points on 5 structures in the DFT code, with a search for lower electronic states (137 atoms): 520 s on 16 vCPUs (Intel Xeon).", "HSE06-D3(BJ) single points on 5 structures in the DFT code, with a search for lower electronic states (137 atoms): 2,984 s on 16 vCPUs (AMD EPYC).", "ωB97M-V single points on 5 structures in the DFT code, with a search for lower electronic states (137 atoms): 20,960 s on 16 vCPUs (Intel Xeon).", "rev-vdW-DF2 single points on 3 structures in the DFT code, with a search for lower electronic states (137 atoms): 193 s on 16 vCPUs (AMD EPYC).", "optB88-vdW single points on 3 structures in the DFT code, with a search for lower electronic states (137 atoms): 344 s on 16 vCPUs (Intel Xeon).", "HSE06-D3(BJ) single points on 3 structures in the DFT code, with a search for lower electronic states (137 atoms): 1,809 s on 16 vCPUs (AMD EPYC).", "ωB97M-V single points on 3 structures in the DFT code, with a search for lower electronic states (137 atoms): 7,414 s on 16 vCPUs (AMD EPYC).", "r²SCAN+rVV10 force constants by finite differences in the DFT code, 16 runs (32 to 137 atoms): 169 to 5,668 s each on 16 vCPUs (AMD EPYC, Intel Xeon).", "r²SCAN+rVV10 force constants by finite differences in the DFT code (10 atoms): 569 s on 8 vCPUs (Intel Xeon)."]}